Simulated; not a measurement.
{"formula": "Ba3Cu2Zn2Sb4", "space_group": "P-3m1", "property": "relaxed structure and formation energy", "method": {"name": "r²SCAN+rVV10", "program": "dft"}, "notes": ["A learned potential took the relaxation's first steps, and DFT finished it. No distortion of lower symmetry was looked for, except any that an order of spins or orbitals brings, so the crystal may be unstable against one.", "The values with spin–orbit coupling rest on a further run, with no atom moved. All the others leave it out.", "The hull is built from a list of measured and predicted phases of these elements, in the same method. Most of those were relaxed by a learned potential and then loosely by DFT, which in a few left the potential's cell as it was.", "In our tests the cohesive energies of 22 transition metals missed by 0.4 eV per atom on average, and a compound carries its elements' errors in proportion.", "A label such as Ba1 counts that element's sites, in the structure's order.", "The formation energy is relative to bcc Ba, fcc Cu, hcp Zn and rhombohedral Sb.", "Our list of phases has no other structure of this formula, so none was compared."], "caution": "Some of these results are doubtful; see the notes after them.", "values": {"formation_energy_eV_per_atom": -0.739, "energy_above_hull_meV_per_atom": 28, "cohesive_energy_eV_per_atom": 3.42, "band_gap_eV": 0.0, "states_at_fermi_level_per_eV_per_atom": 0.03, "unenhanced_sommerfeld_coefficient_mJ_per_K2_per_mol_of_atoms": 0.06, "density_g_per_cm3": 6.1, "volume_Å3_per_atom": 28.65, "magnetic_order": "none", "formation_energy_with_spin_orbit_eV_per_atom": -0.739, "band_gap_with_spin_orbit_eV": 0.0, "states_at_fermi_level_with_spin_orbit_per_eV_per_atom": 0.02, "dimensions_of_bonding": 3, "is_polar": false, "nearest_neighbours_Å": {"Cu–Sb": 2.64, "Zn–Sb": 2.72, "Ba–Sb": 3.46}, "neighbours": {"Ba1": "6 Sb at 3.55 Å and 6 Cu at 3.56 Å", "Ba2": "6 Sb (3 at 3.46 and 3 at 3.55 Å), 3 Cu at 3.54 Å and 3 Zn at 3.93 Å", "Cu": "3 Sb at 2.64 Å and 6 Ba (3 at 3.54 and 3 at 3.56 Å)", "Zn": "4 Sb (3 at 2.72 and 1 at 2.79 Å), 3 Zn at 3.39 Å and 3 Ba at 3.93 Å", "Sb1": "4 Zn (3 at 2.72 and 1 at 2.79 Å) and 3 Ba at 3.46 Å", "Sb2": "3 Cu at 2.64 Å and 6 Ba at 3.55 Å"}, "lowest_mixture_of_other_formulas": [{"formula": "Ba2ZnSb2", "space_group": "Ibam", "share_of_atoms": 0.455, "formation_energy_eV_per_atom": -1.075, "structure_is_from": "the Materials Project"}, {"formula": "BaCu2Sb2", "space_group": "P4/nmm", "share_of_atoms": 0.284, "formation_energy_eV_per_atom": -0.557, "structure_is_from": "the Materials Project"}, {"formula": "BaZn2Sb2", "space_group": "Pnma", "share_of_atoms": 0.171, "formation_energy_eV_per_atom": -0.667, "structure_is_from": "the Materials Project"}, {"formula": "Cu3Zn", "space_group": "Pm-3m", "share_of_atoms": 0.091, "formation_energy_eV_per_atom": -0.078, "structure_is_by_analogy": true}], "energy_above_that_mixture_meV_per_atom": 28}, "structure": {"cell": {"a": 4.566, "c": 17.454}, "sites": [["Ba", "1a", 0, 0, 0], ["Ba", "2c", 0, 0, 0.2725], ["Cu", "2d", "1/3", "2/3", 0.1371], ["Zn", "2d", "1/3", "2/3", 0.5608], ["Sb", "2d", "1/3", "2/3", 0.4011], ["Sb", "2d", "1/3", "2/3", 0.8639]], "relaxed_in": "r²SCAN+rVV10", "before_relaxation": {"source": "a calculated one from the Alexandria database", "space_group": "P-3m1", "cell": {"a": 4.635, "c": 17.631}, "sites": [["Ba", "1a", 0, 0, 0], ["Ba", "2c", 0, 0, 0.273], ["Cu", "2d", "1/3", "2/3", 0.1379], ["Zn", "2d", "1/3", "2/3", 0.5614], ["Sb", "2d", "1/3", "2/3", 0.4011], ["Sb", "2d", "1/3", "2/3", 0.8638]]}}, "notes_on_the_results": {"notes": ["The states at the Fermi level are averaged over about 0.1 eV. Its bands overlap so little that this average may be what gives it most of them, so they and the Sommerfeld coefficient are only rough.", "No lower state came from starting with parallel spins.", "It has no gap, as the valence and conduction bands overlap, by at least 0.15 eV.", "With spin–orbit coupling it has no gap, as the valence and conduction bands touch. Without it there is none, as they overlap by at least 0.15 eV.", "Its bands, in r²SCAN+rVV10, touch or overlap only slightly, and that functional can close a real gap."], "on_the_method": {"known_error": "On compounds with a large volume per atom in our tests, it missed measured formation enthalpies by 0.06 eV per atom and volumes by 1.7% on average. Its competing phases and elements may have used any of our builds. Put on one zero, their energies agreed within 0.13 meV per atom in nine of ten, but about one magnetic run in fifty ended in another state."}}, "run_times": {"relaxation_and_ground_state": ["The learned potential PET-MAD, first guess at the structure, which DFT may not use (11 atoms): 11 s on 4 vCPUs (AMD EPYC).", "r²SCAN+rVV10 single point, 2 runs (11 atoms): 11 s (144 k-points, light settings) and 12 s (36 k-points, spin-polarised) on 4 vCPUs (AMD EPYC).", "r²SCAN+rVV10 single point, 3 runs (11 atoms): from 8 s (144 k-points, spin-polarised, light settings) to 10 s (363 k-points) on 16 vCPUs (AMD EPYC), summing to 27 s.", "r²SCAN+rVV10 relaxation (11 atoms, 144 k-points, 4 steps): 10 s on 16 vCPUs (AMD EPYC).", "r²SCAN+rVV10 single point with band energies, 3 runs (11 atoms, 225 k-points): from 8 s (bands at 19 k-points) to 28 s (bands at 298 k-points) on 16 vCPUs (AMD EPYC), summing to 53 s.", "r²SCAN+rVV10 single point with density of states (11 atoms, 98 k-points, 784-point k-mesh for the density of states): 14 s on 16 vCPUs (AMD EPYC).", "r²SCAN+rVV10+SOC single point with density of states (11 atoms, 98 k-points, 784-point k-mesh for the density of states): 2.9 min on 16 vCPUs (AMD EPYC).", "r²SCAN+rVV10+SOC single point with band energies (11 atoms, 98 k-points, bands at 10 k-points): 14 s on 16 vCPUs (AMD EPYC).", "Together these used 81 vCPU-minutes."]}}